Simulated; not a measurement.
{"formula": "Bi4Se3S3", "space_group": "Pmc2_1", "property": "point defect", "of": {"defect": "S on Bi's site", "site": ["Bi", "2b", 0.5, 0.2114, 0.6505]}, "method": {"name": "HSE06 supercell at one k-point, with the atoms held where r²SCAN+rVV10 left them after a search in PBEsol, and corrected for its size", "program": "VASP 6.6.1, with our DFT code for the band gap and the permittivities, and pydefect 0.10.1 for the correction", "known_error": "This sort of defect wasn't checked systematically, but donors' levels deeper than 0.1 eV were 0.3 eV from measured ones on average, and anion vacancies' 0.5 eV."}, "notes": ["Charges from +1 to −1 were calculated, in a supercell of 60 atoms whose images lie 11.3 Å apart. There, at one mean-value k-point, away from Γ, VASP relaxed 13 defect structures with PBEsol, and then, with r²SCAN+rVV10, the best at each charge that the defect held. A relaxation stops, often at its first step in the second functional, once it is predicted to gain under 4 meV more in the first or 8 meV in the second, and that gain is counted. One that runs out of steps may have up to 50 meV left. The size correction (after Kumagai and Oba) uses a static permittivity of 20 to 107 by axis. Of three sites it is on the one that is lowest at a charge of +1, by 0.07 and 0.08 eV in PBEsol. Its other charges were started only there, and on another site its levels may differ. Of the four sites that Bi has, only three were calculated.", "Only the nearest neighbours are listed, so longer bonds may be left out.", "The remaining notes are on the crystal's structure and ground state.", "Without spin–orbit coupling, the gap in r²SCAN+rVV10 of a compound of Pb, Bi or Po can be far wider than the real one, as it is in PbTe and Bi₂Te₃.", "With spin–orbit coupling a gap in r²SCAN+rVV10 is usually too narrow, so it needn't be nearer the real one than the gap without."], "structure": {"cell": {"a": 4.062, "b": 11.312, "c": 11.572}, "sites": [["Bi", "2a", 0, 0.0877, 0], ["Bi", "2a", 0, 0.2911, 0.3265], ["Bi", "2b", 0.5, 0.2114, 0.6505], ["Bi", "2b", 0.5, 0.4215, 0.9702], ["Se", "2a", 0, 0.0469, 0.7099], ["Se", "2a", 0, 0.3846, 0.5433], ["Se", "2b", 0.5, 0.1177, 0.4337], ["S", "2a", 0, 0.3075, 0.8651], ["S", "2b", 0.5, 0.1991, 0.1063], ["S", "2b", 0.5, 0.4456, 0.2738]], "relaxed_in": "r²SCAN+rVV10", "starting_structure": "a calculated one from the Materials Project"}, "values": {"host_band_gap_eV": 1.68, "stable_charges": [1, -1], "transition_levels": [{"charges": "+1/-1", "above_valence_band_eV": 0.99, "below_conduction_band_eV": 0.7}]}, "ground_state": {"method": "r²SCAN+rVV10", "program": "our DFT code", "energy_above_hull_meV_per_atom": 11, "magnetic_order": "none"}, "notes_on_the_results": {"notes": ["VASP then ran HSE06 on three of the defect's structures and on the perfect cell, with the atoms held. Those are the states that were stable in r²SCAN or might become so, and the hybrid hasn't tested any other charge. The valence-band top is the perfect cell's highest level, moved by r²SCAN's step from its k-point to the true top, and the gap of 1.7 eV is HSE06's by our DFT code. These values leave out spin–orbit coupling, which narrows the ground state's gap by 0.51 eV.", "As the Fermi level rises through the gap, the defect's charge goes from +1 to −1. (+1/−1) lies 0.99 eV above the valence-band top and 0.70 eV below the conduction-band bottom. It takes more than one electron at once (negative U), and there the charge 0 lies 0.10 eV higher.", "Counting from the valence-band top, the study from r²SCAN+rVV10's energies, in the same gap, has (+1/−1) at 0.95 eV.", "At a charge of +1, it has 3 Se at 2.26 to 2.29 Å, where Bi had 5 Se at 2.72 to 3.08 Å (of which 2 Se are now 3.39 to 3.42 Å away), and lies 0.7 Å off the site. At a charge of −1, it has 3 Se at 2.22 to 3.23 Å, where Bi had 5 Se at 2.72 to 3.08 Å (of which 2 Se are now 3.33 to 3.59 Å away), and lies 0.7 Å off the site."]}, "run_times": {"this_property": ["Our DFT code, r²SCAN single point, 2 runs (20 atoms): 25 s (20 k-points) and 49 s (84 k-points) on 4 vCPUs (AMD EPYC).", "Our DFT code, r²SCAN single point with band energies, 2 runs (20 atoms, 20 k-points): 19 s (bands at 18 k-points) and 28 s (bands at 59 k-points) on 16 vCPUs (AMD EPYC).", "Our DFT code, r²SCAN single point with band energies, 2 runs (20 atoms): 31 s (20 k-points, bands at 7 k-points) and 41 s (63 k-points, bands at 4 k-points) on 4 vCPUs (AMD EPYC).", "Our DFT code, HSE06 single point with band energies (20 atoms, 32 k-points, bands at 3 k-points): 3.5 min on 32 vCPUs (AMD EPYC).", "Our DFT code, r²SCAN DFPT Γ-point phonons, permittivity and Born charges with their ground state (20 atoms, 40 k-points, further k-points of its own for the field's response): 5.7 min on 16 vCPUs (AMD EPYC).", "pydefect, finite-size charge corrections, 14 runs: 2 to 4 s each on 4 vCPUs, summing to 38 s.", "Its runs, timed or not, include those on the perfect crystal, and the semilocal search for the defect's structures."]}}